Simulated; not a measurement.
{"formula": "MnTa2O6", "space_group": "P4_2/mnm", "property": "dielectric response", "method": {"name": "r²SCAN+U (U = 1.7 eV on Mn) finite displacements for the vibrations and the Born charges, by forces and Berry phases, and HSE06 perturbation theory for the electronic permittivity, at 0 K, in its magnetic order and averaged over that order's domains", "program": "dft", "known_error": "In our tests of this method on magnetic insulators in which HSE06 gave a value, most of them with a U, the electronic permittivity was typically 5% from the measured one (12 crystals, whose mean errors reached 10%), and the static one typically 7% (15, many measured at room temperature, whose mean errors reached 21%)."}, "notes": ["Perturbation theory here doesn't take r²SCAN with spin, so the electronic permittivity is HSE06's, on the same structure.", "The indices and the reflectance, at normal incidence, hold well below the gap and above the vibrations, and the polarisability is by Clausius and Mossotti's relation. A single permittivity is a mean over directions, and the single index and the reflectance follow from the mean electronic permittivity. The principal indices are listed lowest first, and the birefringence is their spread.", "Tensors have x along a and y in the plane of a and b, and a Born tensor is that of the atom at its site's listed position, with a row for each direction of the field. An element's sites are numbered in the structure's order.", "The listed frequencies are harmonic, at Γ and transverse, with each degenerate set given once. Stability away from Γ wasn't calculated.", "The values leave out spin–orbit coupling.", "The remaining notes are on the crystal's structure and ground state.", "In our tests on oxides of divalent Mn or Ni, the gap in r²SCAN with a U was mostly too narrow, by up to 1.8 eV.", "r²SCAN+U can choose the wrong magnetic order, or give one to a crystal that really has none."], "values": {"static_permittivity": 35.0, "electronic_permittivity": 4.8, "ionic_permittivity": 30.2, "refractive_index": 2.19, "principal_refractive_indices": [2.176, 2.176, 2.221], "birefringence": 0.044, "reflectance_below_the_gap": 0.139, "electronic_polarisability_Å3_per_formula_unit": 14.2, "static_permittivity_tensor": [[36.9, 0, 0], [0, 36.9, 0], [0, 0, 31.3]], "electronic_permittivity_tensor": [[4.74, 0, 0], [0, 4.74, 0], [0, 0, 4.93]], "born_charges_e": [{"site": "Mn", "mean": 2.6, "tensor": [[2.53, 0.25, 0], [0.25, 2.53, 0], [0, 0, 2.74]]}, {"site": "Ta", "mean": 7.33, "tensor": [[7.14, 0.82, 0], [0.82, 7.14, 0], [0, 0, 7.7]]}, {"site": "O1", "mean": -2.68, "tensor": [[-2.0, -0.77, 0], [-0.77, -2.0, 0], [0, 0, -4.02]]}, {"site": "O2", "mean": -2.98, "tensor": [[-3.2, -1.85, 0.91], [-1.85, -3.2, 0.91], [0.76, 0.76, -2.52]]}], "infrared_active_frequencies_cm-1": [110, 186, 206, 241, 244, 277, 291, 413, 500, 533, 555, 861], "permittivity_that_each_adds": [0.49, 2.93, 14.5, 0.75, 0.55, 7.77, 0.01, 0.09, 2.27, 0.24, 0.54, 0.02], "other_optical_frequencies_cm-1": [37, 113, 128, 172, 185, 205, 212, 230, 237, 252, 296, 390, 400, 413, 433, 444, 446, 505, 563, 601, 618, 679, 681, 699, 882], "highest_polar_longitudinal_frequency_cm-1": 876}, "measured": ["Measured on MnTa2O6 (manganotantalite, Pbcn): size of the birefringence 0.15 (single crystal, at 589 nm).", "Measured on MnTa2O6 (Pbcn): static permittivity 20.3 (ceramic, microwave frequency).", "Measured on MnTa2O6 (Pbcn): static permittivity 20.3 (ceramic, at microwave frequencies)."], "structure": {"cell": {"a": 4.78, "c": 9.317}, "sites": [["Mn", "2a", 0, 0, 0], ["Ta", "4e", 0, 0, 0.3324], ["O", "4f", 0.3151, 0.3151, 0], ["O", "8j", 0.293, 0.293, 0.3182]], "relaxed_in": "r²SCAN+U (U = 1.7 eV on Mn)", "starting_structure": "a calculated one from the Materials Project"}, "ground_state": {"method": "r²SCAN+U", "program": "dft", "energy_above_hull_meV_per_atom": 10, "magnetic_order": "antiferromagnetic"}, "notes_on_the_results": {"notes": ["Of the 30.2 that the ions add to the mean permittivity, 14.5 comes from the vibration at 206 cm⁻¹ (kinetic energy 70% O and 25% Ta), 7.77 from that at 277 cm⁻¹ (77% O and 23% Ta) and 2.93 from that at 186 cm⁻¹ (68% Mn, 16% O and 15% Ta). The lowest vibration that adds 0.1 or more is at 110 cm⁻¹ (69% Mn and 28% Ta), and adds 0.49. The polar vibrations' mean frequency, weighted by what each adds and taken over inverse squares, is 224 cm⁻¹.", "The lowest optical vibration's kinetic energy is 99% Ta, and the highest one's 98% O.", "The structure's symmetry forbids piezoelectricity.", "For comparison, the crystal was relaxed again and calculated wholly in PBEsol, with a U of 3.9 eV on Mn. Its volume there is 0.1% smaller. Its gap on the k-mesh is then 2.42 eV. That gives a mean electronic permittivity of 5.70 and a static one of 35.9, with the lowest vibration at 41 cm⁻¹. That relaxation, and any run in PBEsol with phonons or Berry phases, count in this record's times, but not in its values.", "The remaining notes are on the crystal's structure and ground state.", "The crystal lies 10 meV per atom above another structure of this formula, a measured one (COD 8103683) in space group Pbcn."]}, "run_times": {"this_property": ["r²SCAN+U finite-difference Γ-point phonons with their ground state (36 atoms, 32 k-points, spin-polarised): 16 min on 16 vCPUs (Intel Xeon).", "r²SCAN+U single point with Berry-phase polarisation, 31 runs (36 atoms, 72 k-points, spin-polarised): 31 s to 2.6 min each on 16 vCPUs, summing to 48 min.", "HSE06 single point (36 atoms, 12 k-points, spin-polarised): 1.7 min on 16 vCPUs (Intel Xeon).", "HSE06 DFPT permittivity and Born charges with their ground state (36 atoms, 12 k-points, further k-points of its own for the field's response, spin-polarised): 15 min on 32 vCPUs (Intel Xeon).", "PBEsol+U single point, 2 runs (36 atoms, spin-polarised): 28 s (24 k-points) and 87 s (90 k-points) on 4 vCPUs (Intel Xeon).", "PBEsol+U relaxation (36 atoms, 24 k-points, spin-polarised, 5 steps): 63 s on 4 vCPUs (Intel Xeon Platinum 8488C).", "PBEsol+U single point with band energies, 2 runs (36 atoms, 90 k-points, spin-polarised): 1.8 min (bands at 4 k-points) and 3.7 min (bands at 59 k-points) on 4 vCPUs (Intel Xeon).", "PBEsol+U DFPT Γ-point phonons, permittivity and Born charges with their ground state (36 atoms, 32 k-points, further k-points of its own for the field's response, spin-polarised): 8.0 min on 16 vCPUs (Intel Xeon).", "Together these used 28 vCPU-hours."]}}